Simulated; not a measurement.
{"formula": "ZnTe", "space_group": "F-43m", "property": "point defect", "of": {"defect": "Hf on Zn's site"}, "method": {"name": "HSE06 supercell at one k-point, with the atoms relaxed from where r²SCAN+rVV10 left them after a search in PBEsol, and corrected for its size, with r²SCAN+rVV10's changes of energy in a larger supercell of 128 atoms", "program": "VASP 6.6.1, with our DFT code for the band gap and the permittivities, and pydefect 0.10.1 for the correction", "known_error": "Twelve levels of V to Ni in five semiconductors, none an oxide or halide, lay 0.2 eV too near the valence band on average and up to 0.75; those tests had no larger supercell, no relaxation in the hybrid and no 4d or 5d guest. This method failed a later check on impurities of many sorts, though it would have passed without the cases in Ge. It missed 11 of 52 measured levels, and we allowed at most a fifth. With each missed one put at a band edge, it was off by 17% of the gap on average, and a guess of mid-gap by 24%. That leaves out 54 more, which it hadn't settled or hadn't been run for. Of the 33 in hosts other than Ge it missed 2, and was off by 9%, against that guess's 24%."}, "notes": ["Charges from +2 to −4 were calculated, in a supercell of 54 atoms whose images lie 12.9 Å apart. There, at one mean-value k-point, away from Γ, VASP relaxed 31 defect structures with PBEsol, and then, with r²SCAN+rVV10, the best at each charge that the defect held. A relaxation stops, often at its first step in the second functional, once it is predicted to gain under 4 meV more in the first or 8 meV in the second, and that gain is counted. One that runs out of steps may have up to 50 meV left. The size correction (after Kumagai and Oba) uses a static permittivity of 10.3.", "Where Hf has a partly filled d or f shell, its levels are less sure, since its starting structures and spins come from semilocal functionals, and a hybrid too can misplace such a shell.", "Each charge's spin was chosen at a k-point that splits degenerate levels, and in PBEsol unless another came close there, so a higher one may be the true one. Only the nearest neighbours are listed, so longer bonds may be left out.", "Spin–orbit coupling is left out, though it is strong in the 5d shell of Hf, so any level or spin that involves that shell is less sure.", "The remaining notes are on the crystal's structure and ground state.", "The gap in r²SCAN+rVV10 is typically 20 to 30% too narrow, by our tests.", "With spin–orbit coupling a gap in r²SCAN+rVV10 is usually too narrow, so it needn't be nearer the real one than the gap without."], "caution": "Some of these results are doubtful; see the notes after them.", "values": {"host_band_gap_eV": 2.32, "stable_charges": [2, 1, 0, -1], "transition_levels": [{"charges": "+2/+1", "above_valence_band_eV": 1.0, "below_conduction_band_eV": 1.32}, {"charges": "+1/0", "above_valence_band_eV": 1.7, "below_conduction_band_eV": 0.62}, {"charges": "0/-1", "above_valence_band_eV": 2.21, "below_conduction_band_eV": 0.11}], "capture_of_a_carrier": {"charge_before": 2, "captures": "electron", "zero_phonon_line_eV": 1.32, "relaxation_energy_eV": 0.18, "mean_phonon_energy_meV": 20, "huang_rhys_factor": 8.8, "classical_barrier_to_nonradiative_capture_eV": 1.81, "emission_peak_if_radiative_eV": 1.14, "emission_width_at_300_K_eV": 0.23}}, "structure": {"cell": {"a": 6.082}, "sites": [["Zn", "4a", 0, 0, 0], ["Te", "4c", 0.25, 0.25, 0.25]], "relaxed_in": "r²SCAN+rVV10", "starting_structure": "a measured one from the Crystallography Open Database"}, "ground_state": {"method": "r²SCAN+rVV10", "program": "our DFT code", "energy_above_hull_meV_per_atom": 0, "magnetic_order": "none"}, "notes_on_the_results": {"notes": ["VASP then relaxed the perfect cell and seven of the defect's structures in HSE06, on the same lattice but without dispersion forces. The perfect cell's atoms hardly moved. The valence-band top is the perfect cell's highest level, moved by r²SCAN's step from its k-point to the true top, and the gap of 2.3 eV is HSE06's by our DFT code. These values leave out spin–orbit coupling, which narrows the ground state's gap by 0.28 eV.", "With r²SCAN+rVV10, VASP also relaxed the states that are stable or nearly so in a larger supercell, of 128 atoms whose images lie 17.2 Å apart, and corrected them likewise. That changed their energies by 0.00 eV at +2, +0.01 eV at +1, −0.01 eV at 0, +0.06 eV at −1, +0.21 eV at −2 and +0.27 eV at −3. HSE06 wasn't run in that cell, and its energies at those charges are given the same changes. A still larger cell might move a level by up to as much again, either way.", "As the Fermi level rises through the gap, the defect's charge goes from +2 to +1, then 0, then −1. (+2/+1) lies 1.00 eV above the valence-band top and 1.32 eV below the conduction-band bottom. (+1/0) lies 1.70 eV above the valence-band top and 0.62 eV below the conduction-band bottom. (0/−1) lies 2.21 eV above the valence-band top and 0.11 eV below the conduction-band bottom.", "Counting from the valence-band top, the study from r²SCAN+rVV10's energies, in the same gap, has (+2/+1) at 0.98 eV; (+1/0) at 1.57 eV; (0/−1) at 2.07 eV; (−1/−2) at 2.14 eV.", "At a charge of +2, it has 4 Te at 2.71 Å, where Zn had 4 Te at 2.63 Å. At a charge of +1, with one unpaired electron and 83% of the atoms' spin on one Hf, it has 4 Te at 2.76 Å, where Zn had 4 Te at 2.63 Å. At a charge of 0, with two unpaired electrons and 80% of the atoms' spin on one Hf, it has 4 Te at 2.76 Å, where Zn had 4 Te at 2.63 Å. At a charge of −1, with one unpaired electron and 81% of the atoms' spin on one Hf, it has 1 Zn at 2.67 Å and 4 Te at 2.74 to 2.85 Å, where Zn had 4 Te at 2.63 Å, and lies 0.3 Å off the site, and one Zn atom has moved 1.9 Å towards the defect's site.", "At a charge of −2 it can rearrange, but the best such structure that was found misses being stable by 0.07 eV where it comes nearest: it has 2 Zn at 2.68 Å and 4 Te at 2.67 to 2.91 Å, where Zn had 4 Te at 2.63 Å, and lies 0.7 Å off the site, and 2 Zn atoms have moved 1.6 to 1.7 Å towards the defect's site.", "The defect's own relaxation in HSE06 gained 0.00 eV at +2, 0.01 eV at +1, 0.01 eV at 0, 0.01 eV at −1, 0.02 eV at −2, 0.04 eV at −3 and 0.03 eV at −4.", "At a charge of +2 the defect can capture an electron from the conduction-band bottom, which frees 1.32 eV. The atoms then move, by 2.1 amu^½ Å in mass-weighted distance, and give 0.18 eV to phonons, so the emission peaks at 1.14 eV. Of that relaxation, 0.04 eV is the correction for the cell's size, mostly for the ions' polarisation beyond it. The motion and its forces are only those within the cell. By the forces that set off that motion, the phonons' mean energy is 20 meV, and so the Huang–Rhys factor is 8.8. That makes the band 0.14 eV wide at half its height in the cold, and 0.23 eV at 300 K. The two states' parabolas cross 1.8 eV up, which is the classical barrier to capture without light. Any error in HSE06's gap passes into these energies. Stiff modes rule the phonons' mean energy, so the Huang–Rhys factor is a lower bound. This isn't the light of a transition within Hf's own d or f shells, which wasn't calculated. In our one test, HSE06 put the emission of C in GaN 0.6 eV too low.", "In r²SCAN another spin lay about as low at a charge of 0. The hybrid may not have been run with that spin, so such a charge may be more stable than it seems here.", "The level (0/−1) lies so near the conduction-band bottom that the charge −1 may not be stable.", "The functionals r²SCAN+rVV10, HSE06 and DD-RSH-CAM agree that this defect can turn positive (a donor level) or negative (an acceptor level), but not on its charges: in r²SCAN+rVV10 and DD-RSH-CAM it is stable at a charge of +2, +1, 0, −1 and −2; in HSE06 at +2, +1, 0 and −1. A level counts here however deep it is, and needn't dope the crystal. Of the levels that can be compared, (+1/0) differs most: r²SCAN+rVV10, HSE06 and DD-RSH-CAM put it 68%, 73% and 66% of the way up their gaps, and differ by 7% of the gap. These results aren't independent: each hybrid starts from r²SCAN+rVV10's structures and spins and tries no other charge, and r²SCAN+rVV10 takes HSE06's band edges.", "Across a series of dopants on Zn's site in this crystal, r²SCAN+rVV10 and HSE06 agree on the trend of the levels that both give as values. Among 5 dopants, 13 pairs of those levels have the same charges and lie at least 5% of the gap apart in some functional, and both put 13 of these pairs in the same order. That leaves out any level that one of them doesn't settle, on which they may agree less. On whether a dopant can turn positive, negative, both or neither anywhere in the gap, they agree for 4 of the 5 whose stable charges both give. DD-RSH-CAM has too few of those levels to be compared."]}, "run_times": {"this_property": ["Our DFT code, r²SCAN single point, 2 runs (2 atoms): 4 s (6×6×6 k-mesh) and 5 s (9×9×9 k-mesh) on 4 vCPUs (AMD EPYC).", "Our DFT code, r²SCAN single point with band energies, 3 runs (2 atoms): from 3 s (6×6×6 k-mesh, bands at 9 k-points) to 4 s (6×6×6 k-mesh, bands at 45 k-points) on 4 vCPUs (AMD EPYC), summing to 10 s.", "Our DFT code, HSE06 single point with band energies (2 atoms, 6×6×6 k-mesh, bands at 3 k-points): 14 s on 16 vCPUs (AMD EPYC).", "Our DFT code, r²SCAN DFPT Γ-point phonons, permittivity and Born charges with their ground state (2 atoms, 7×7×7 k-mesh, further k-points of its own for the field's response): 13 s on 4 vCPUs (AMD EPYC).", "pydefect, finite-size charge corrections, 44 runs: 1 to 3 s each on 4 vCPUs, summing to 99 s.", "Its runs, timed or not, include those on the perfect crystal, and the semilocal search for the defect's structures."]}}